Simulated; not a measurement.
{"formula": "K3NaCu2F9", "space_group": "P-3m1", "property": "electric field gradients and quadrupole couplings", "method": {"name": "r²SCAN", "program": "dft", "known_error": "In our tests on 74 crystals, none a known magnet or with a U, 83 quadrupole couplings lay typically 10% from the measured ones, but small ones can be far off, and in four salts with nearly degenerate d orbitals Fe's Mössbauer splittings were mostly 1.6 to 3 times too large."}, "notes": ["The gradients are for atoms at rest. Vzz is the tensor's principal value of largest size. A coupling is the size of eQVzz/h, for the isotope's tabulated quadrupole moment Q (Stone, IAEA, INDC(NDS)-0833, 2021). A site's number counts its element's sites in the structure's order.", "The remaining notes are on the crystal's structure and ground state.", "r²SCAN can choose the wrong magnetic order, or give one to a crystal that really has none."], "caution": "The crystal's structure or ground state is in some doubt; see the notes after the results.", "values": {"sites": {"K1": {"Vzz_1e21_V_per_m2": -0.86, "asymmetry": 0.33, "isotope": "39K", "quadrupole_coupling_size_MHz": 1.25, "highest_NQR_line_MHz": 0.636}, "K2": {"Vzz_1e21_V_per_m2": 0.48, "asymmetry": 0.72, "isotope": "39K", "quadrupole_coupling_size_MHz": 0.704, "highest_NQR_line_MHz": 0.381}, "Na": {"Vzz_1e21_V_per_m2": -0.51, "asymmetry": 0.49, "isotope": "23Na", "quadrupole_coupling_size_MHz": 1.29, "highest_NQR_line_MHz": 0.671}, "Cu": {"Vzz_1e21_V_per_m2": -13.6, "asymmetry": 0.03, "Vzz_axis": "towards a neighbouring F", "isotope": "63Cu", "quadrupole_coupling_size_MHz": 72.5, "highest_NQR_line_MHz": 36.3}, "F1": {"Vzz_1e21_V_per_m2": 15.8, "asymmetry": 0.01}, "F2": {"Vzz_1e21_V_per_m2": 11.5, "asymmetry": 0.0}}}, "structure": {"cell": {"a": 5.72, "c": 7.068}, "sites": [["K", "1a", 0, 0, 0], ["K", "2d", "1/3", "2/3", 0.3464], ["Na", "1b", 0, 0, 0.5], ["Cu", "2d", "1/3", "2/3", 0.8418], ["F", "3e", 0.5, 0, 0], ["F", "6i", 0.1757, 0.8243, 0.688]], "relaxed_in": "r²SCAN", "starting_structure": "a calculated one from the Alexandria database"}, "ground_state": {"method": "r²SCAN", "program": "dft", "energy_above_hull_meV_per_atom": 21, "magnetic_order": "antiferromagnetic"}, "notes_on_the_results": {"notes": ["By Löwdin's projections, Cu's d orbitals hold 8.97 electrons, and dxy + dx²−y² − (dxz + dyz)/2 − dz² is −0.35, with z along the axis of Vzz. These counts move charge from anions to cations, so they compare only between sites with like neighbours, and to about 0.03 electron. A positive imbalance makes Vzz more positive, but uneven p orbitals, which aren't counted, often outweigh it.", "The gradients are those of the magnetic state, whose order, uneven filling of the orbitals or slight distortion can give a site a gradient or an asymmetry that the structure's symmetry forbids. Where it makes a site's atoms differ, the largest is given. Vzz runs from +15.1 to +15.8 at F1 and from +7.6 to +11.5 at F2. An NQR line leaves out the hyperfine field of that order, which would split it.", "The remaining notes are on the crystal's structure and ground state.", "In its magnetic order, a distortion strains the crystal by up to 1.9% and shifts atoms by up to 0.04 Å, which is averaged out in the structure that is given.", "Without a U, the gap in r²SCAN of a compound with moments on an open d shell can be several times too narrow."]}, "run_times": {"this_property": ["r²SCAN single point with electric field gradients (30 atoms, 96 k-points, spin-polarised): 62 s on 16 vCPUs (Intel Xeon).", "r²SCAN single point (30 atoms, 96 k-points, spin-polarised): 1.8 min on 16 vCPUs (Intel Xeon).", "Together these used 45 vCPU-minutes."]}}